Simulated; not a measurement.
{"formula": "ZrAu4", "space_group": "Pnma", "property": "Bader charges", "method": {"name": "r²SCAN, with Bader's analysis of the density", "program": "our DFT code", "known_error": "In our tests on over 100 crystals, our DFT code's and VASP's mean charges of an element differed by 0.01 e in the median, and by about 0.3 e at most, in perchlorates, where our DFT code's match a calculation with all the electrons."}, "notes": ["Sites are numbered by element in the order of the structure's list, and are given only where an element's atoms differ by 0.05 e or more.", "A Bader charge is not an oxidation state: in a salt it's usually smaller, and in an alloy it also counts how the atoms share the space.", "Our own script averages the atoms' charges, and gives any maximum of the density on a bond between two like atoms of a non-metal or metalloid to those atoms.", "Electrons between the atoms, as in an electride, count as an atom's unless the density has a maximum there.", "The values leave out spin–orbit coupling."], "structure": {"cell": {"a": 5.073, "b": 4.926, "c": 14.461}, "sites": [["Zr", "4c", 0.1563, 0.25, 0.0982], ["Au", "4c", 0.1564, 0.25, 0.2985], ["Au", "4c", 0.1611, 0.25, 0.4996], ["Au", "4c", 0.1607, 0.25, 0.8991], ["Au", "4c", 0.1769, 0.25, 0.6965]], "relaxed_in": "r²SCAN", "starting_structure": "a calculated one from the Materials Project"}, "values": {"mean_charges_e": {"Zr": 1.88, "Au": -0.47}, "charges_of_unlike_sites_e": {"Au1": -0.52, "Au2": -0.6, "Au3": -0.47, "Au4": -0.29}, "mean_basin_volumes_Å3": {"Zr": 12.8, "Au": 19.4}}, "ground_state": {"method": "r²SCAN", "program": "our DFT code", "energy_above_hull_meV_per_atom": 0, "magnetic_order": "none"}, "run_times": {"this_property": ["Our DFT code, r²SCAN single point with Bader charges (20 atoms, 270 k-points): 33 s on 16 vCPUs (AMD EPYC)."]}}